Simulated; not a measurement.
{"formula": "SrAl2SnS6", "space_group": "C2/c", "property": "orbital make-up of the electronic states", "method": {"name": "r²SCAN+rVV10, with Löwdin's projections of the states", "program": "our DFT code", "known_error": "In our tests on 61 crystals, our DFT code and VASP agreed within 0.05 eV on a centre and 1 point on a share nine times in ten, but another choice of orbitals often changes a share by 10 to 60% of itself, and typically moves a centre by 0.1 eV, or by 0.3 for an early metal's d and 0.7 for a metal's p."}, "notes": ["Our DFT code projects the states on free atoms' orbitals, made orthogonal by Löwdin's method, and our own script averages over energy, so counts and shares are approximate.", "A shell's centre is the mean energy of the middle 80% of its filled states, over all its element's atoms, and its marks are the means around their 10% and 90% points. Its count includes its share of the bonds, so a formally empty shell has one too.", "Energies are from the valence-band top, and states are counted down to −17 eV. A shell may have gaps between its marks, so its centre is a mean and needn't be a level. Weight in a distant band can pull a mark far out, and the centre too.", "The shares of the highest filled and the lowest empty state are means over any states that are degenerate with them. Those within 0.3 eV can differ, since a flatter band nearby can outweigh that state.", "The rest of the states lies in shells that aren't named, such as most elements' outer s, or in no orbital, as between the atoms. Most metals' empty p shells aren't projected on, so their neighbours' counts and shares take in part of that weight.", "The empty d shell of Sr is projected on for the shares, and not for the counts.", "The d shell of Sr is wide enough to take in part of the neighbours' states, so its weight in the filled states can be too high.", "These states are calculated without spin–orbit coupling, which would split Sn 5p.", "The remaining notes are on the crystal's structure and ground state.", "The gap in r²SCAN+rVV10 is typically 20 to 30% too narrow, by our tests."], "caution": "The crystal's structure or ground state is in some doubt; see the notes after the results.", "values": {"filled_shells": {"Al 3p": {"electrons_per_atom": 1.6, "centre_eV": null, "lower_mark_eV": null, "upper_mark_eV": -1.7}, "Sn 5s": {"electrons_per_atom": 1.2, "centre_eV": -7.72, "lower_mark_eV": -13.1, "upper_mark_eV": -4.6}, "Sn 5p": {"electrons_per_atom": 1.9, "centre_eV": null, "lower_mark_eV": null, "upper_mark_eV": -2.0}, "S 3p": {"electrons_per_atom": 4.8, "centre_eV": -2.01, "lower_mark_eV": -4.8, "upper_mark_eV": -0.4}}, "shares_within_0.3_eV_of_the_valence_band_top_percent": {"S 3p": 93, "Sr 4d": 3, "Al 3p": 1, "the rest": 2}, "shares_within_0.3_eV_of_the_conduction_band_bottom_percent": {"S 3p": 42, "Sn 5s": 34, "Al 3p": 6, "Sr 4d": 3, "the rest": 15}, "shares_of_the_highest_filled_state_percent": {"S 3p": 92, "Sr 4d": 6, "Sn 5p": 1, "Al 3p": 1, "the rest": 1}, "shares_of_the_lowest_empty_state_percent": {"S 3p": 37, "Sn 5s": 35, "Al 3p": 7, "Sr 4d": 3, "the rest": 19}}, "structure": {"cell": {"a": 12.603, "b": 10.926, "c": 6.844, "beta": 107.04}, "sites": [["Sr", "4e", 0, 0.1713, 0.25], ["Al", "8f", 0.2078, 0.0922, 0.7697], ["Sn", "4e", 0, 0.6014, 0.25], ["S", "8f", 0.1039, 0.4078, 0.1369], ["S", "8f", 0.1442, 0.2774, 0.6475], ["S", "8f", 0.134, 0.0401, 0.0136]], "relaxed_in": "r²SCAN+rVV10", "starting_structure": "a calculated one from the Alexandria database"}, "ground_state": {"method": "r²SCAN+rVV10", "program": "our DFT code", "energy_above_hull_meV_per_atom": 64, "magnetic_order": "none"}, "notes_on_the_results": {"notes": ["Part of Al 3p lies far down, among the s bands, which pull its lower mark down to −12.4 eV, and can pull its centre too, which comes out at −6.25 eV, so neither is given as a value.", "Part of Sn 5p lies far down, among the s bands, which pull its lower mark down to −12.6 eV, and can pull its centre too, which comes out at −5.56 eV, so neither is given as a value.", "The remaining notes are on the crystal's structure and ground state.", "The crystal's relaxation moved far from the starting structure."]}, "run_times": {"this_property": ["Our DFT code, r²SCAN+rVV10 single point with density of states, 2 runs (20 atoms, 36 k-points, 441-point k-mesh for the density of states): 39 to 42 s each on 16 vCPUs (AMD EPYC).", "Of these, the runs added for the analysis of the shells (methods run: r²SCAN+rVV10) used 10 vCPU-minutes.", "Of these, the runs added for the analysis of the band edges (methods run: r²SCAN+rVV10) used 11 vCPU-minutes.", "A calculation may also rest on runs that weren't added for it."]}}